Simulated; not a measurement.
{"material": "Zr(0001) on HfC(110) (rock salt structure)", "family": "metal films on conducting carbides and nitrides", "design": {"metal": "Zr(0001)", "substrate": "HfC(110)"}, "interface": "Zr(0001) on HfC(110) (rock salt structure)", "metal_structure": "hcp", "model": "A clean film on a clean face, at 0 K. It is strained to a common cell with at least six of its atoms to a layer, and never to a smaller one or a multiple of that, even where the two lattices match, so it usually meets the face at many different sites. The work of adhesion is the work to part them, or twice the metal's surface energy if that is less. The contact angle follows from it by the Young–Dupré equation.", "method": "r²SCAN+rVV10 with PAW, in the DFT code. The learned potential PET-MAD searched for the face's reconstruction and the film's placing, and DFT relaxed the lowest that it found, with the ceramic's lower half held and the film's outer layers rigid. There is no dipole correction. The film was laid on two reconstructions. The first is from a search of the face's smallest cell, and the second is the lowest that fits this cell from further searches, of larger cells too. The work is counted from the more stable interface, which is the first, to the lower of the two bare slabs and of the two free films. The structures, the distances and the work before the sides relax are that interface's. The ceramic's surface energy is that of the lowest reconstruction that PET-MAD found in short searches of the face's smallest cell and of larger ones, by r²SCAN+rVV10, with its own PAW datasets and a smooth cutoff centred on 390 eV. It was relaxed on the slab's top, and the underside's share was taken off, so that the value is for a slab with it on both faces. A longer search might lower it. Each material's crystal, the ceramic's surface energy and the metal's were calculated once beforehand, and aren't among this design's timed runs. The crystals are from the DFT code, and a surface energy whose method isn't given above is from the DFT code.", "check_against_measurements": {"summary": "The work of adhesion was compared with published wetting, mostly read at second hand (Samsonov 1980, Xiao 1996, Nicholas 1998, Frage 2002, and others). Nearly all is of liquid drops, whose works were divided by 0.78, the median ratio of the liquids' measured tensions to the calculated surface energies. Only six pairs on these crystals were scored, too few for a verdict. Changes between Ag, Cu, Co and Ni on TiN were 0.89 J/m² off, against 1.68 for predicting none. The one change of substrate was 2.7 J/m² off, against a single doubtful angle for Co on ZrN, so the least change is supported only for a change of metal. On TiN and TiC, Ag, Cu, Co and Sn came out 0.5 to 1.2 J/m² too high. Pairs that reacted in the laboratory or were disputed were left out, though some are allowed here, such as Co on TiC. The angle was not scored, and the height is unchecked. Those six are all on the rock salt structure. Two that were found later, Cu on Mo₂C and Ag on Ti₂SnC, were missed by 0.1 and 0.2 J/m². The second was calculated to wet fully, so its value is just twice silver's surface energy. The other structures are unchecked, as are films of Sb, Bi and compounds.", "properties": {"work of adhesion": {"bar": "missed, with an error in a change of 1.30 J/m² where at most 0.45 was allowed, on 4 independent changes where 8 were needed", "least_change_taken_as_resolved": "1.5 J/m²"}}}, "caution": "Some of these results are doubtful; see the notes after them.", "work_of_adhesion_J_per_m2": 3.9, "work_to_part_J_per_m2": 4.77, "work_to_part_before_sides_relax_J_per_m2": 6.3, "work_to_part_by_PET_MAD_J_per_m2": null, "given_back_as_sides_relax_J_per_m2": null, "contact_angle_degrees": 0, "metal_surface_energy_J_per_m2": 1.95, "ceramic_surface_energy_mean_of_both_faces_J_per_m2": 3.9, "first_layer_above_highest_ceramic_atom_angstrom": 2.02, "first_layer_to_nearest_ceramic_atom": {"Zr–C": {"least_angstrom": 2.24, "mean_angstrom": 2.8, "film_atoms": 10, "film_atoms_near_the_least": 6, "near_means_within_angstrom": 0.35}, "Zr–Hf": {"least_angstrom": 2.98, "mean_angstrom": 3.13, "film_atoms": 10, "film_atoms_near_the_least": 10, "near_means_within_angstrom": 0.35}}, "in_the_top_angstrom_of_a_cell_of_the_bare_face": "1 C and 1 Hf, for the reconstruction under the film", "area_angstrom2": 91.0, "film_principal_strains": [0.0125, -0.0079], "angle_as_laid_between_film_shortest_in_plane_bond_and_face_shortest_repeat_degrees": 25.2, "k_mesh": [5, 2, 1], "structure_relaxed_by_PET_MAD": {"cell_angstrom": [[3.274, 4.63, 0.0], [-13.096, 9.26, 0.0], [0.0, 0.0, 27.553]], "elements": ["C", "C", "C", "C", "C", "C", "Hf", "Hf", "Hf", "Hf", "Hf", "Hf", "C", "C", "C", "C", "C", "C", "Hf", "Hf", "Hf", "Hf", "Hf", "Hf", "C", "C", "C", "C", "C", "C", "Hf", "Hf", "Hf", "Hf", "Hf", "Hf", "C", "C", "C", "C", "C", "C", "Hf", "Hf", "Hf", "Hf", "Hf", "Hf", "C", "C", "C", "C", "C", "C", "Hf", "Hf", "Hf", "Hf", "Hf", "Hf", "Zr", "Zr", "Zr", "Zr", "Zr", "Zr", "Zr", "Zr", "Zr", "Zr", "Zr", "Zr", "Zr", "Zr", "Zr", "Zr", "Zr", "Zr", "Zr", "Zr", "Zr", "Zr", "Zr", "Zr", "Zr", "Zr", "Zr", "Zr", "Zr", "Zr", "Zr", "Zr", "Zr", "Zr", "Zr", "Zr", "Zr", "Zr", "Zr", "Zr"], "positions_angstrom": [[-9.822, 11.575, 5.5], [-6.548, 6.945, 5.5], [-6.548, 11.575, 5.5], [-3.274, 6.945, 5.5], [0.0, 2.315, 5.5], [0.0, 6.945, 5.5], [-9.822, 9.261, 5.58], [-6.548, 4.631, 5.58], [-6.548, 9.261, 5.58], [-3.274, 4.631, 5.58], [-0.0, 0.001, 5.58], [-0.0, 4.631, 5.58], [-8.186, 9.261, 7.022], [-4.912, 4.631, 7.022], [-4.912, 9.261, 7.022], [-1.638, 4.631, 7.022], [-11.46, 9.261, 7.022], [1.637, 4.631, 7.022], [-8.185, 11.576, 7.056], [-4.911, 6.946, 7.056], [-8.185, 6.946, 7.056], [-1.637, 6.946, 7.056], [1.637, 2.316, 7.056], [-1.637, 2.316, 7.056], [-9.822, 11.576, 8.716], [-6.548, 6.945, 8.716], [-9.822, 6.945, 8.716], [-3.274, 6.945, 8.716], [-0.0, 2.315, 8.716], [-3.274, 2.315, 8.716], [-9.822, 9.26, 8.716], [-6.548, 4.63, 8.716], [-6.548, 9.26, 8.716], [-3.274, 4.63, 8.716], [0.0, 0.0, 8.716], [0.0, 4.63, 8.716], [-8.186, 9.259, 10.379], [-4.917, 4.64, 10.363], [-4.91, 9.273, 10.356], [-1.632, 4.635, 10.353], [-11.464, 9.245, 10.371], [1.633, 4.619, 10.366], [-8.184, 11.559, 10.365], [-4.912, 6.948, 10.348], [-8.18, 6.967, 10.34], [-1.639, 6.963, 10.354], [1.631, 2.3, 10.351], [-1.636, 2.313, 10.339], [-9.79, 11.527, 12.111], [-6.544, 6.96, 12.047], [-6.561, 11.585, 12.086], [-3.29, 6.966, 12.056], [0.014, 2.31, 12.02], [-0.023, 6.952, 12.055], [-9.841, 9.24, 11.896], [-6.58, 4.652, 11.883], [-6.503, 9.276, 11.892], [-3.266, 4.65, 11.848], [-0.01, -0.023, 11.866], [-0.008, 4.628, 11.846], [-0.092, 4.658, 14.834], [-1.619, 2.271, 13.575], [-1.699, 7.246, 13.639], [-2.972, 4.739, 14.91], [-4.853, 9.374, 14.754], [-4.955, 6.718, 13.647], [-8.123, 11.349, 13.703], [-8.164, 7.265, 13.593], [-9.784, 13.794, 14.889], [-11.443, 11.472, 13.629], [-1.682, 3.001, 16.845], [1.283, 4.61, 17.188], [-4.827, 4.92, 16.975], [-1.318, 6.44, 16.859], [-7.047, 7.081, 16.68], [-4.032, 7.829, 16.869], [-9.782, 8.931, 15.973], [-6.728, 10.279, 16.8], [-12.024, 10.857, 16.873], [-9.114, 11.924, 16.916], [0.449, 6.26, 19.484], [0.122, 3.018, 19.484], [-2.17, 8.112, 19.484], [-2.498, 4.87, 19.484], [-4.789, 9.964, 19.484], [-5.117, 6.722, 19.484], [-7.409, 11.816, 19.484], [-7.736, 8.575, 19.484], [-10.028, 13.668, 19.484], [-10.355, 10.427, 19.484], [-1.734, 3.173, 22.053], [1.213, 4.562, 22.053], [-4.353, 5.025, 22.053], [-1.406, 6.414, 22.053], [-6.972, 6.877, 22.053], [-4.025, 8.266, 22.053], [-9.591, 8.729, 22.053], [-6.645, 10.118, 22.053], [-12.211, 10.581, 22.053], [-9.264, 11.97, 22.053]]}, "structure_relaxed_by_DFT": {"cell_angstrom": [[3.274, 4.63, 0.0], [-13.096, 9.26, 0.0], [0.0, 0.0, 27.553]], "elements": ["C", "C", "C", "C", "C", "C", "Hf", "Hf", "Hf", "Hf", "Hf", "Hf", "C", "C", "C", "C", "C", "C", "Hf", "Hf", "Hf", "Hf", "Hf", "Hf", "C", "C", "C", "C", "C", "C", "Hf", "Hf", "Hf", "Hf", "Hf", "Hf", "C", "C", "C", "C", "C", "C", "Hf", "Hf", "Hf", "Hf", "Hf", "Hf", "C", "C", "C", "C", "C", "C", "Hf", "Hf", "Hf", "Hf", "Hf", "Hf", "Zr", "Zr", "Zr", "Zr", "Zr", "Zr", "Zr", "Zr", "Zr", "Zr", "Zr", "Zr", "Zr", "Zr", "Zr", "Zr", "Zr", "Zr", "Zr", "Zr", "Zr", "Zr", "Zr", "Zr", "Zr", "Zr", "Zr", "Zr", "Zr", "Zr", "Zr", "Zr", "Zr", "Zr", "Zr", "Zr", "Zr", "Zr", "Zr", "Zr"], "positions_angstrom": [[-9.822, 11.575, 5.5], [-6.548, 6.945, 5.5], [-6.548, 11.575, 5.5], [-3.274, 6.945, 5.5], [0.0, 2.315, 5.5], [0.0, 6.945, 5.5], [-9.822, 9.261, 5.58], [-6.548, 4.631, 5.58], [-6.548, 9.261, 5.58], [-3.274, 4.631, 5.58], [-0.0, 0.001, 5.58], [-0.0, 4.631, 5.58], [-8.186, 9.261, 7.022], [-4.912, 4.631, 7.022], [-4.912, 9.261, 7.022], [-1.638, 4.631, 7.022], [-11.46, 9.261, 7.022], [1.637, 4.631, 7.022], [-8.185, 11.576, 7.056], [-4.911, 6.946, 7.056], [-8.185, 6.946, 7.056], [-1.637, 6.946, 7.056], [1.637, 2.316, 7.056], [-1.637, 2.316, 7.056], [-9.822, 11.576, 8.716], [-6.548, 6.945, 8.716], [-9.822, 6.945, 8.716], [-3.274, 6.945, 8.716], [0.0, 2.315, 8.716], [-3.274, 2.315, 8.716], [-9.822, 9.26, 8.716], [-6.548, 4.63, 8.716], [-6.548, 9.26, 8.716], [-3.274, 4.63, 8.716], [0.0, 0.0, 8.716], [0.0, 4.63, 8.716], [-8.179, 9.261, 10.352], [-4.913, 4.643, 10.347], [-4.912, 9.271, 10.349], [-1.631, 4.638, 10.34], [-11.465, 9.245, 10.354], [1.632, 4.62, 10.351], [-8.182, 11.554, 10.326], [-4.908, 6.952, 10.315], [-8.178, 6.965, 10.314], [-1.64, 6.963, 10.33], [1.628, 2.299, 10.317], [-1.639, 2.313, 10.312], [-9.804, 11.522, 12.088], [-6.549, 6.963, 12.038], [-6.561, 11.591, 12.062], [-3.271, 6.958, 12.042], [0.004, 2.319, 12.004], [-0.014, 6.958, 12.046], [-9.844, 9.23, 11.872], [-6.577, 4.655, 11.876], [-6.487, 9.281, 11.909], [-3.256, 4.654, 11.845], [-0.017, -0.022, 11.861], [-0.02, 4.628, 11.846], [-0.022, 4.536, 14.828], [-1.622, 2.215, 13.576], [-1.681, 7.28, 13.647], [-3.008, 4.829, 14.918], [-4.69, 9.409, 14.725], [-4.95, 6.791, 13.643], [-8.127, 11.319, 13.673], [-8.171, 7.267, 13.595], [-9.81, 13.681, 14.89], [-11.435, 11.372, 13.618], [-1.655, 2.985, 16.767], [1.29, 4.623, 17.152], [-4.801, 4.948, 16.932], [-1.265, 6.428, 16.785], [-7.027, 7.104, 16.658], [-4.012, 7.845, 16.811], [-9.787, 8.891, 16.081], [-6.725, 10.272, 16.7], [-11.982, 10.851, 16.823], [-9.056, 11.9, 16.858], [0.474, 6.241, 19.413], [0.147, 3.0, 19.413], [-2.145, 8.093, 19.413], [-2.472, 4.852, 19.413], [-4.764, 9.945, 19.413], [-5.091, 6.704, 19.413], [-7.383, 11.797, 19.413], [-7.711, 8.556, 19.413], [-10.003, 13.649, 19.413], [-10.33, 10.408, 19.413], [-1.708, 3.154, 21.982], [1.238, 4.543, 21.982], [-4.328, 5.006, 21.982], [-1.381, 6.395, 21.982], [-6.947, 6.858, 21.982], [-4.0, 8.247, 21.982], [-9.566, 8.71, 21.982], [-6.619, 10.1, 21.982], [-12.185, 10.562, 21.982], [-9.239, 11.952, 21.982]]}, "work_of_adhesion_is_capped": "The calculated work to part is larger than the metal's own work of cohesion, so the work of adhesion is the latter. The work to part is the interface's, and a margin of under about 0.1 J/m² doesn't settle which would break first.", "notes_on_the_results": {"warnings": ["The first layer's atoms have moved sideways against one another by 1.0 Å in rms, so that layer has turned or rearranged under the rest of the film, and the results are for that structure.", "The film lies on a reconstruction that, when bare, is 0.20 J/m² above the other. The work to part assumes that the face has time to rebuild as it's bared, and would be 4.97 J/m² if it hadn't. A film that is laid cold may stay on the lower reconstruction, where it takes 4.06 J/m² to part.", "The lowest reconstruction that was found lies 0.06 J/m² below the bare slab to which the work to part is counted, but doesn't fit this cell. So the work may be up to that much too high. The searches were short, so there may be lower ones."], "why_null": "work_to_part_by_PET_MAD_J_per_m2 and given_back_as_sides_relax_J_per_m2 weren't calculated for the slabs that give the work to part."}, "run_times": ["search of a film's placings with PET-MAD (100 atoms): 107 s on 16 vCPUs (AMD EPYC).", "r²SCAN+rVV10 relaxation of a slab, 6 runs (40 to 100 atoms): 35 to 755 s each on 16 vCPUs (AMD EPYC, Intel Xeon).", "r²SCAN+rVV10 single point of a bare slab, 2 runs (60 atoms): 79 to 110 s each on 16 vCPUs (Intel Xeon).", "r²SCAN+rVV10 single point of a bare film in the DFT code, 2 runs (40 atoms): 49 to 62 s each on 16 vCPUs (Intel Xeon).", "r²SCAN+rVV10 single point of a joined cell, 2 runs (100 atoms): 103 to 136 s each on 16 vCPUs (Intel Xeon).", "search of a film's placings with PET-MAD (100 atoms): 149 s on 16 vCPUs (AMD EPYC).", "r²SCAN+rVV10 relaxation of a joined cell (100 atoms): 1,075 s on 16 vCPUs (Intel Xeon).", "r²SCAN+rVV10 relaxation of a bare slab, 2 runs (60 atoms): 67 to 919 s each on 16 vCPUs (Intel Xeon).", "r²SCAN+rVV10 relaxation of a bare film in the DFT code, 2 runs (40 atoms): 115 to 337 s each on 16 vCPUs (AMD EPYC, Intel Xeon)."]}